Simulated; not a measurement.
{"material": "TaB₂ on InAlAs₂(110)", "family": "semiconductors under one contact", "design": {"semiconductor": "InAlAs2", "face": "(110)", "contact": "TaB2"}, "name": "TaB₂ on InAlAs₂(110)", "semiconductor": "InAlAs2", "semiconductor_face": "(110)", "contact": "TaB2", "contact_structure": "AlB₂ type", "contact_space_group": "P6/mmm", "spin": "none, so any magnetic order is left out", "terminating_element": null, "segregated_element": null, "method": "Periodic cells of alternating semiconductor and contact, each with two interfaces and its own orientation of the contact, which takes the strain. The learned potential PET-MAD chose each cell's endings and arrangement. Our DFT code then relaxed all but the semiconductor's middle in r²SCAN (PAW, 480 eV). A barrier joins r²SCAN's Fermi level to the bulk's HSE06 band edges through the electrostatic potential in that middle, with spin–orbit coupling in the valence edge. It and the interface energy are means of the cell's two interfaces. The interface energy is against the bulk semiconductor and the strained contact, whose strain energy is the learned potential's, at the chemical potentials given, which are in the middle of any range that is left free, and against the pure element for any added atoms. That with no reservoir has each cell at the potentials that favour it least, of those that the two crystals allow with the difference between the two mixed elements held as given. A relaxation has settled once its forces are under 0.12 eV/Å and the next step promises under 0.03 eV, or once they are under 0.35 eV/Å and two steps have gained under 0.03 eV.", "check_against_measurements": {"summary": "The calculated electron barriers were compared with 84 published values, for cleanly laid metals and a few silicides on 16 semiconductors, and their difference between two semiconductors under one contact was 0.42 eV off (root mean square), or 0.38 eV without two partly finished cases. Diamond, SiC, GaN and ZnO were then set aside, as their barriers had been 0.6 to 1.2 eV off in separate checks of changing the contact, and on the other eleven it was 0.30 eV off, against 0.58 eV for predicting none, with barriers that were 0.16 eV too low on average, and nearly 0.4 eV on ZnS, ZnTe and CdTe. The difference between two contacts on one III–V crystal was worse than predicting none, and so was that between two nitrides or other such compounds on Si or Ge. On Ge, counting a later comparison, six of the seven contacts that were calculated under 0.35 eV measure 0.49 to 0.60. The ordered alloys, InAs, GaSb, AlSb, AlP, BP, BAs, BeTe, CdSe, the polar faces of CdS, compound contacts on any of these but Si and Ge, hole barriers, interface energies and the effect of changing the face are unchecked.", "properties": {"electron barrier": {"bar": "missed, with an error in a change of 0.42 eV, against a bar of 0.40 and 1.50 for predicting no change, once two partly finished cases are counted", "least_change_taken_as_resolved": "0.45 eV"}}, "failed": {"a barrier's change between two contacts on one III–V crystal": "an error in a change of 0.22 eV, against a bar of 0.40 and 0.17 for predicting no change", "a barrier's change between two nitrides or other such compounds on Si or Ge": "an error in a change of 0.36 eV, against a bar of 0.40 and 0.26 for predicting no change"}}, "notes": ["arsenic's chemical potential is against its layers as r²SCAN relaxed them, which lie much further apart than in grey arsenic", "every interface is clean and at 0 K; the search lets the outer 3 to 4 Å of each crystal mix, which for a reactive metal can take up most or all of the contact, as that may be only 11 Å thick", "the search is short and can miss the lowest arrangement, and the barriers have no image lowering or band bending", "the k-mesh is shifted to leave out the zone's centre, so states at a band's very edge aren't sampled; a negative barrier means that the Fermi level lies in the band, and its size is rough", "VASP supplied the band edges' small steps from the k-mesh to the true extrema, and the spin–orbit shift", "the two mixed elements' chemical potentials differ as the energies of formation of InAs and AlAs do, or as nearly as the contact allows", "InAlAs₂ is an ordered crystal, which stands for the alloy with equal parts"], "caution": "Some of these results are doubtful; see the notes after them.", "electron_barrier_eV": 0.28, "hole_barrier_eV": 1.08, "hse06_band_gap_eV": 1.36, "interface_energy_J_per_m2": 1.48, "interface_energy_with_no_reservoir_J_per_m2": 2.15, "values_are": "means over the cells", "cells_without_a_result": 0, "barrier_standard_error_eV": 0.08, "barrier_standard_error_is": "from the 0.14 eV by which such a contact's cells usually scatter", "chemical_potentials_against_the_elements_eV": {"In": -0.37, "Al": -0.85, "As": -0.37, "Ta": -1.02, "B": -0.51}, "cells": [{"contact_face": "(0001)", "contact_strains_percent": [3.5, -4.5], "area_angstrom2": 98.1, "formula": "Al28As58B96In30Ta60", "electron_barrier_eV": 0.2, "hole_barrier_eV": 1.16, "interface_energy_J_per_m2": 1.38, "rough_electron_barriers_at_the_semiconductors_upper_and_lower_faces_from_the_field_in_its_middle_eV": [0.27, 0.13], "k_mesh": [4, 2, 1], "largest_force_eV_per_angstrom": 0.055, "relaxation_settled": true, "thickest_mixed_layer_angstrom": 0.0, "contact_atoms": 156, "contact_atoms_over_3.6_angstrom_from_the_semiconductors": 126, "structure_from_the_learned_potential": {"lattice_angstrom": [[0.0, 5.901, 0.0], [-16.622, 0.0, 0.0], [0.918, 2.536, 45.102]], "species": ["B", "B", "B", "B", "B", "B", "B", "B", "B", "B", "B", "B", "B", "B", "B", "B", "B", "B", "B", "B", "B", "B", "B", "B", "Ta", "Ta", "Ta", "Ta", "Ta", "Ta", "Ta", "Ta", "Ta", "Ta", "Ta", "Ta", "As", "As", "As", "As", "As", "In", "In", "In", "In", "In", "Al", "Al", "Al", "As", "As", "As", "Al", "As", "As", "As", "As", "In", "In", "As", "In", "In", "Al", "Al", "Al", "Al", "As", "As", "As", "As", "As", "As", "As", "As", "In", "In", "In", "In", "Al", "As", "Al", "As", "Al", "As", "Al", "As", "As", "As", "As", "As", "In", "In", "In", "In", "Al", "As", "Al", "As", "Al", "As", "Al", "As", "As", "As", "As", "As", "In", "In", "In", "In", "Al", "As", "Al", "As", "Al", "As", "Al", "As", "As", "As", "As", "As", "In", "In", "In", "In", "Al", "Al", "Al", "As", "Al", "As", "As", "As", "As", "In", "As", "As", "As", "In", "In", "In", "In", "Al", "Al", "Al", "Al", "As", "As", "As", "As", "As", "Ta", "Ta", "Ta", "Ta", "Ta", "Ta", "Ta", "Ta", "Ta", "Ta", "Ta", "Ta", "B", "B", "B", "B", "B", "B", "B", "B", "B", "B", "B", "B", "B", "B", "B", "B", "B", "B", "B", "B", "B", "B", "B", "B", "Ta", "Ta", "Ta", "Ta", "Ta", "Ta", "Ta", "Ta", "Ta", "Ta", "Ta", "Ta", "B", "B", "B", "B", "B", "B", "B", "B", "B", "B", "B", "B", "B", "B", "B", "B", "B", "B", "B", "B", "B", "B", "B", "B", "Ta", "Ta", "Ta", "Ta", "Ta", "Ta", "Ta", "Ta", "Ta", "Ta", "Ta", "Ta", "B", "B", "B", "B", "B", "B", "B", "B", "B", "B", "B", "B", "B", "B", "B", "B", "B", "B", "B", "B", "B", "B", "B", "B", "Ta", "Ta", "Ta", "Ta", "Ta", "Ta", "Ta", "Ta", "Ta", "Ta", "Ta", "Ta"], "cartesian_positions_angstrom": [[-11.94, 6.02, -17.71], [-11.94, 3.064, -17.704], [-13.82, 6.021, -17.696], [-13.827, 3.061, -17.696], [-14.733, 4.544, -17.687], [-11.031, 4.547, -17.687], [-11.027, 1.594, -17.684], [-14.73, 1.589, -17.677], [-5.51, 1.602, -17.636], [-3.627, 1.599, -17.632], [-8.277, 3.068, -17.643], [-8.276, 6.022, -17.638], [-6.404, 3.071, -17.62], [-3.636, 4.551, -17.62], [-2.731, 3.075, -17.622], [-6.407, 6.026, -17.615], [-16.597, 1.588, -17.632], [-9.176, 4.549, -17.636], [-5.5, 4.551, -17.609], [-9.18, 1.593, -17.627], [-0.873, 6.007, -17.621], [-0.874, 3.074, -17.619], [-2.732, 6.016, -17.608], [-16.596, 4.545, -17.62], [-12.887, 4.539, -16.216], [-12.846, 1.58, -16.174], [-15.611, 3.074, -16.117], [-1.769, 1.583, -16.086], [-4.574, 6.052, -16.071], [-7.37, 4.54, -16.081], [-4.549, 3.068, -16.078], [-10.14, 3.088, -16.095], [-7.368, 1.594, -16.057], [-10.154, 6.016, -16.066], [-15.62, 6.017, -16.053], [-1.83, 4.535, -15.972], [-14.523, 4.534, -14.13], [-0.733, 6.019, -14.092], [-8.374, 5.933, -14.082], [-8.398, 3.09, -14.043], [-4.021, 4.703, -13.93], [-14.375, 1.786, -13.775], [-11.311, 1.818, -13.73], [-5.637, 2.124, -13.693], [-11.647, 4.735, -13.654], [-1.723, 2.954, -13.568], [-0.133, 5.999, -11.512], [-8.326, 6.081, -11.505], [-4.062, 5.821, -11.482], [-2.15, 1.52, -11.367], [-6.109, 1.271, -11.334], [-14.51, 1.094, -11.314], [-12.34, 5.687, -11.187], [-10.458, 1.362, -11.261], [-8.27, 4.595, -9.48], [-0.049, 4.541, -9.462], [-4.106, 4.582, -9.358], [-14.606, 2.918, -9.399], [-6.189, 3.013, -9.348], [-12.492, 4.434, -9.157], [-10.332, 3.016, -9.266], [-2.096, 2.96, -9.206], [-16.607, 5.853, -7.299], [-8.291, 5.88, -7.299], [-4.172, 5.921, -7.252], [-12.483, 5.936, -7.214], [-6.239, 1.372, -7.302], [-14.579, 1.35, -7.292], [-10.358, 1.324, -7.272], [-2.064, 1.297, -7.234], [-12.467, 4.554, -5.194], [-8.311, 4.554, -5.194], [-4.156, 4.554, -5.194], [0.0, 4.554, -5.194], [-14.545, 2.951, -5.194], [-10.389, 2.951, -5.194], [-6.233, 2.951, -5.194], [-2.078, 2.951, -5.194], [-12.467, 0.0, -3.117], [-14.545, 1.348, -3.117], [-8.311, 0.0, -3.117], [-10.389, 1.348, -3.117], [-4.156, 0.0, -3.117], [-6.233, 1.348, -3.117], [0.0, 0.0, -3.117], [-2.078, 1.348, -3.117], [-12.467, 4.554, -1.039], [-8.311, 4.554, -1.039], [-4.156, 4.554, -1.039], [0.0, 4.554, -1.039], [-14.545, 2.951, -1.039], [-10.389, 2.951, -1.039], [-6.233, 2.951, -1.039], [-2.078, 2.951, -1.039], [-12.467, 0.0, 1.039], [-14.545, 1.348, 1.039], [-8.311, 0.0, 1.039], [-10.389, 1.348, 1.039], [-4.156, 0.0, 1.039], [-6.233, 1.348, 1.039], [0.0, 0.0, 1.039], [-2.078, 1.348, 1.039], [-12.467, 4.554, 3.117], [-8.311, 4.554, 3.117], [-4.156, 4.554, 3.117], [0.0, 4.554, 3.117], [-14.545, 2.951, 3.117], [-10.389, 2.951, 3.117], [-6.233, 2.951, 3.117], [-2.078, 2.951, 3.117], [-12.467, 0.0, 5.194], [-14.545, 1.348, 5.194], [-8.311, 0.0, 5.194], [-10.389, 1.348, 5.194], [-4.156, 0.0, 5.194], [-6.233, 1.348, 5.194], [0.0, 0.0, 5.194], [-2.078, 1.348, 5.194], [-8.319, 4.544, 7.253], [-12.47, 4.575, 7.265], [-0.006, 4.529, 7.28], [-4.136, 4.52, 7.288], [-10.406, 2.987, 7.21], [-6.23, 2.955, 7.261], [-14.538, 2.964, 7.268], [-2.072, 2.888, 7.321], [-8.404, 5.956, 9.263], [-12.411, 5.987, 9.282], [-16.543, 5.854, 9.355], [-6.262, 1.24, 9.29], [-4.19, 5.804, 9.394], [-10.395, 1.495, 9.332], [-14.509, 1.345, 9.366], [-2.069, 1.192, 9.414], [-16.533, 4.388, 11.326], [-6.461, 2.855, 11.284], [-8.313, 4.711, 11.361], [-4.26, 4.283, 11.352], [-12.452, 4.738, 11.376], [-2.056, 2.887, 11.37], [-14.362, 2.871, 11.492], [-10.385, 3.035, 11.523], [-10.164, 1.012, 13.517], [-12.988, 5.552, 13.719], [-16.313, 4.802, 13.725], [-7.677, 5.293, 13.744], [-4.734, 4.435, 13.746], [-15.567, 1.264, 13.826], [-4.554, 1.136, 13.905], [-7.448, 2.545, 13.915], [-12.79, 2.67, 13.962], [-1.787, 2.718, 14.007], [-3.658, 2.681, 15.855], [-0.847, 1.138, 15.854], [-6.424, 1.141, 15.859], [-14.722, 2.678, 15.869], [-6.449, 4.111, 15.893], [-14.725, 5.602, 15.913], [-11.953, 1.153, 15.928], [-9.188, 2.674, 15.938], [-11.961, 4.142, 15.943], [-9.241, 5.605, 15.961], [-3.657, 5.616, 15.963], [-0.905, 4.142, 15.981], [-5.504, 2.644, 17.451], [-13.805, 1.184, 17.464], [-16.576, 2.644, 17.458], [-2.724, 1.187, 17.46], [-15.662, 1.181, 17.465], [-8.265, 1.175, 17.474], [-7.357, 2.641, 17.476], [-5.489, 5.597, 17.472], [-7.358, 5.598, 17.482], [-4.592, 1.182, 17.476], [-12.896, 2.654, 17.487], [-11.04, 2.65, 17.492], [-13.791, 4.132, 17.486], [-15.663, 4.126, 17.482], [-1.816, 2.642, 17.478], [-4.592, 4.122, 17.483], [-8.259, 4.124, 17.494], [-2.723, 4.125, 17.488], [-16.557, 5.607, 17.491], [-12.896, 5.608, 17.506], [-10.128, 1.182, 17.51], [-1.818, 5.614, 17.496], [-10.131, 4.125, 17.515], [-11.031, 5.604, 17.519], [-11.967, 4.125, 19.139], [-11.968, 1.179, 19.142], [-14.735, 5.607, 19.13], [-0.884, 4.124, 19.125], [-14.737, 2.652, 19.118], [-0.88, 1.178, 19.118], [-3.657, 5.606, 19.123], [-6.424, 4.121, 19.126], [-3.655, 2.651, 19.119], [-6.424, 1.172, 19.119], [-9.188, 5.603, 19.151], [-9.187, 2.65, 19.135], [-12.899, 2.653, 20.803], [-12.897, 5.602, 20.804], [-15.669, 4.128, 20.795], [-1.812, 2.652, 20.796], [-15.669, 1.178, 20.796], [-1.811, 5.603, 20.795], [-4.576, 4.128, 20.797], [-7.342, 2.651, 20.8], [-4.576, 1.176, 20.797], [-7.341, 5.601, 20.8], [-10.116, 4.127, 20.805], [-10.117, 1.178, 20.806], [-11.034, 2.653, 20.805], [-11.035, 5.602, 20.805], [-13.816, 4.128, 20.802], [-16.585, 2.653, 20.8], [-13.815, 1.178, 20.803], [-16.585, 5.603, 20.799], [-2.728, 4.129, 20.797], [-5.492, 2.651, 20.797], [-2.728, 1.176, 20.797], [-5.492, 5.602, 20.797], [-8.259, 4.126, 20.804], [-8.258, 1.176, 20.805], [-11.967, 4.127, 22.463], [-11.967, 1.176, 22.459], [-14.747, 5.603, 22.463], [-0.891, 4.128, 22.467], [-14.747, 2.652, 22.466], [-0.891, 1.177, 22.469], [-3.652, 5.603, 22.47], [-6.413, 4.127, 22.467], [-3.652, 2.653, 22.464], [-6.413, 1.176, 22.464], [-9.184, 5.603, 22.466], [-9.184, 2.652, 22.469], [-12.903, 2.651, 24.12], [-12.904, 5.603, 24.12], [-15.677, 4.128, 24.134], [-1.815, 2.654, 24.149], [-15.677, 1.176, 24.135], [-1.815, 5.603, 24.149], [-4.572, 4.129, 24.151], [-7.333, 2.652, 24.139], [-4.573, 1.179, 24.15], [-7.333, 5.604, 24.139], [-10.112, 4.128, 24.128], [-10.112, 1.177, 24.129], [-11.032, 2.651, 24.12], [-11.031, 5.603, 24.12], [-13.821, 4.127, 24.131], [-16.594, 2.653, 24.142], [-13.822, 1.176, 24.13], [-16.594, 5.602, 24.143], [-2.731, 4.128, 24.151], [-5.488, 2.653, 24.148], [-2.731, 1.179, 24.149], [-5.488, 5.605, 24.147], [-8.251, 4.128, 24.131], [-8.25, 1.177, 24.133], [-11.966, 4.126, 25.765], [-11.97, 1.174, 25.774], [-14.755, 5.602, 25.805], [-0.885, 4.126, 25.833], [-14.756, 2.651, 25.807], [-0.891, 1.177, 25.831], [-3.649, 5.61, 25.835], [-6.418, 4.129, 25.829], [-3.65, 2.654, 25.842], [-6.413, 1.179, 25.833], [-9.175, 5.604, 25.798], [-9.174, 2.654, 25.796]]}, "structure_relaxed_in_r2scan": {"lattice_angstrom": [[0.0, 5.901, 0.0], [-16.622, 0.0, 0.0], [0.913, 2.529, 45.132]], "species": ["B", "B", "B", "B", "B", "B", "B", "B", "B", "B", "B", "B", "B", "B", "B", "B", "B", "B", "B", "B", "B", "B", "B", "B", "Ta", "Ta", "Ta", "Ta", "Ta", "Ta", "Ta", "Ta", "Ta", "Ta", "Ta", "Ta", "As", "As", "As", "As", "As", "In", "In", "In", "In", "In", "Al", "Al", "Al", "As", "As", "As", "Al", "As", "As", "As", "As", "In", "In", "As", "In", "In", "Al", "Al", "Al", "Al", "As", "As", "As", "As", "As", "As", "As", "As", "In", "In", "In", "In", "Al", "As", "Al", "As", "Al", "As", "Al", "As", "As", "As", "As", "As", "In", "In", "In", "In", "Al", "As", "Al", "As", "Al", "As", "Al", "As", "As", "As", "As", "As", "In", "In", "In", "In", "Al", "As", "Al", "As", "Al", "As", "Al", "As", "As", "As", "As", "As", "In", "In", "In", "In", "Al", "Al", "Al", "As", "Al", "As", "As", "As", "As", "In", "As", "As", "As", "In", "In", "In", "In", "Al", "Al", "Al", "Al", "As", "As", "As", "As", "As", "Ta", "Ta", "Ta", "Ta", "Ta", "Ta", "Ta", "Ta", "Ta", "Ta", "Ta", "Ta", "B", "B", "B", "B", "B", "B", "B", "B", "B", "B", "B", "B", "B", "B", "B", "B", "B", "B", "B", "B", "B", "B", "B", "B", "Ta", "Ta", "Ta", "Ta", "Ta", "Ta", "Ta", "Ta", "Ta", "Ta", "Ta", "Ta", "B", "B", "B", "B", "B", "B", "B", "B", "B", "B", "B", "B", "B", "B", "B", "B", "B", "B", "B", "B", "B", "B", "B", "B", "Ta", "Ta", "Ta", "Ta", "Ta", "Ta", "Ta", "Ta", "Ta", "Ta", "Ta", "Ta", "B", "B", "B", "B", "B", "B", "B", "B", "B", "B", "B", "B", "B", "B", "B", "B", "B", "B", "B", "B", "B", "B", "B", "B", "Ta", "Ta", "Ta", "Ta", "Ta", "Ta", "Ta", "Ta", "Ta", "Ta", "Ta", "Ta"], "cartesian_positions_angstrom": [[-11.904, 6.027, -17.679], [-11.912, 3.074, -17.679], [-13.802, 6.024, -17.677], [-13.812, 3.067, -17.688], [-14.715, 4.548, -17.672], [-11.002, 4.555, -17.651], [-11.005, 1.604, -17.65], [-14.709, 1.593, -17.654], [-5.485, 1.609, -17.622], [-3.613, 1.603, -17.612], [-8.245, 3.077, -17.662], [-8.242, 6.031, -17.655], [-6.382, 3.076, -17.596], [-3.631, 4.556, -17.616], [-2.728, 3.082, -17.6], [-6.38, 6.037, -17.598], [-16.614, 1.594, -17.634], [-9.142, 4.558, -17.647], [-5.478, 4.559, -17.614], [-9.145, 1.603, -17.646], [-0.876, 6.014, -17.615], [-0.874, 3.082, -17.604], [-2.732, 6.018, -17.597], [-16.602, 4.552, -17.627], [-12.873, 4.545, -16.184], [-12.841, 1.583, -16.15], [-15.599, 3.084, -16.117], [-1.755, 1.585, -16.049], [-4.561, 6.038, -16.019], [-7.365, 4.549, -16.062], [-4.533, 3.087, -16.038], [-10.091, 3.095, -16.065], [-7.377, 1.603, -16.019], [-10.092, 6.034, -16.048], [-15.634, 6.016, -16.054], [-1.813, 4.554, -15.915], [-14.516, 4.539, -14.108], [-0.716, 6.024, -14.062], [-8.345, 5.909, -14.068], [-8.333, 3.124, -14.01], [-4.122, 4.724, -13.843], [-14.377, 1.75, -13.789], [-11.251, 1.788, -13.776], [-5.537, 1.922, -13.728], [-11.53, 4.694, -13.674], [-1.946, 2.882, -13.565], [-0.149, 6.035, -11.523], [-8.344, 6.097, -11.518], [-4.095, 5.775, -11.443], [-2.196, 1.5, -11.343], [-6.12, 1.25, -11.328], [-14.518, 1.095, -11.32], [-12.335, 5.682, -11.262], [-10.48, 1.386, -11.294], [-8.284, 4.617, -9.465], [-0.054, 4.555, -9.466], [-4.124, 4.561, -9.308], [-14.603, 2.923, -9.428], [-6.212, 3.01, -9.366], [-12.505, 4.456, -9.184], [-10.352, 3.026, -9.292], [-2.095, 2.962, -9.203], [-16.607, 5.862, -7.31], [-8.303, 5.893, -7.302], [-4.181, 5.932, -7.253], [-12.49, 5.936, -7.238], [-6.25, 1.381, -7.296], [-14.578, 1.366, -7.294], [-10.373, 1.342, -7.277], [-2.066, 1.299, -7.223], [-12.467, 4.554, -5.194], [-8.311, 4.554, -5.194], [-4.156, 4.554, -5.194], [0.0, 4.554, -5.194], [-14.545, 2.951, -5.194], [-10.389, 2.951, -5.194], [-6.233, 2.951, -5.194], [-2.078, 2.951, -5.194], [-12.467, 0.0, -3.117], [-14.545, 1.348, -3.117], [-8.311, 0.0, -3.117], [-10.389, 1.348, -3.117], [-4.156, 0.0, -3.117], [-6.233, 1.348, -3.117], [0.0, 0.0, -3.117], [-2.078, 1.348, -3.117], [-12.467, 4.554, -1.039], [-8.311, 4.554, -1.039], [-4.156, 4.554, -1.039], [0.0, 4.554, -1.039], [-14.545, 2.951, -1.039], [-10.389, 2.951, -1.039], [-6.233, 2.951, -1.039], [-2.078, 2.951, -1.039], [-12.467, 0.0, 1.039], [-14.545, 1.348, 1.039], [-8.311, 0.0, 1.039], [-10.389, 1.348, 1.039], [-4.156, 0.0, 1.039], [-6.233, 1.348, 1.039], [0.0, 0.0, 1.039], [-2.078, 1.348, 1.039], [-12.467, 4.554, 3.117], [-8.311, 4.554, 3.117], [-4.156, 4.554, 3.117], [0.0, 4.554, 3.117], [-14.545, 2.951, 3.117], [-10.389, 2.951, 3.117], [-6.233, 2.951, 3.117], [-2.078, 2.951, 3.117], [-12.467, 0.0, 5.194], [-14.545, 1.348, 5.194], [-8.311, 0.0, 5.194], [-10.389, 1.348, 5.194], [-4.156, 0.0, 5.194], [-6.233, 1.348, 5.194], [0.0, 0.0, 5.194], [-2.078, 1.348, 5.194], [-8.318, 4.538, 7.231], [-12.484, 4.574, 7.253], [-0.021, 4.544, 7.275], [-4.137, 4.52, 7.274], [-10.409, 2.994, 7.209], [-6.23, 2.949, 7.279], [-14.554, 2.973, 7.271], [-2.077, 2.888, 7.332], [-8.414, 5.931, 9.256], [-12.442, 6.003, 9.269], [-16.562, 5.883, 9.355], [-6.273, 1.218, 9.27], [-4.205, 5.798, 9.389], [-10.409, 1.465, 9.283], [-14.534, 1.38, 9.361], [-2.09, 1.212, 9.412], [-16.56, 4.454, 11.343], [-6.44, 2.781, 11.307], [-8.341, 4.592, 11.289], [-4.287, 4.287, 11.339], [-12.442, 4.748, 11.357], [-2.061, 2.915, 11.373], [-14.389, 2.921, 11.495], [-10.432, 2.944, 11.504], [-10.136, 1.067, 13.55], [-12.886, 5.503, 13.708], [-16.612, 5.038, 13.712], [-7.899, 5.038, 13.689], [-4.737, 4.551, 13.727], [-15.584, 1.354, 13.833], [-4.536, 1.157, 13.899], [-7.441, 2.428, 13.893], [-12.824, 2.694, 13.945], [-1.811, 2.739, 14.002], [-3.634, 2.668, 15.864], [-0.848, 1.156, 15.855], [-6.393, 1.155, 15.87], [-14.721, 2.664, 15.89], [-6.434, 4.111, 15.883], [-14.746, 5.609, 15.904], [-11.952, 1.172, 15.915], [-9.149, 2.694, 15.942], [-11.95, 4.12, 15.942], [-9.213, 5.613, 15.951], [-3.642, 5.632, 15.963], [-0.9, 4.137, 15.976], [-5.487, 2.645, 17.473], [-13.789, 1.184, 17.476], [-16.573, 2.643, 17.492], [-2.713, 1.192, 17.49], [-15.663, 1.181, 17.486], [-8.249, 1.184, 17.49], [-7.338, 2.65, 17.486], [-5.465, 5.597, 17.491], [-7.342, 5.606, 17.48], [-4.573, 1.179, 17.498], [-12.89, 2.657, 17.502], [-11.018, 2.657, 17.489], [-13.77, 4.136, 17.484], [-15.668, 4.126, 17.49], [-1.811, 2.651, 17.504], [-4.576, 4.126, 17.487], [-8.232, 4.135, 17.512], [-2.705, 4.128, 17.515], [-16.548, 5.607, 17.503], [-12.897, 5.61, 17.496], [-10.118, 1.19, 17.501], [-1.813, 5.616, 17.5], [-10.119, 4.137, 17.503], [-11.016, 5.61, 17.515], [-11.954, 4.131, 19.179], [-11.945, 1.183, 19.173], [-14.729, 5.608, 19.168], [-0.873, 4.129, 19.181], [-14.726, 2.654, 19.153], [-0.882, 1.18, 19.165], [-3.644, 5.606, 19.185], [-6.421, 4.127, 19.169], [-3.656, 2.654, 19.182], [-6.414, 1.175, 19.164], [-9.187, 5.609, 19.179], [-9.184, 2.655, 19.171], [-12.878, 2.656, 20.823], [-12.88, 5.605, 20.81], [-15.647, 4.13, 20.82], [-1.79, 2.654, 20.833], [-15.648, 1.179, 20.826], [-1.791, 5.606, 20.831], [-4.558, 4.131, 20.831], [-7.329, 2.654, 20.82], [-4.559, 1.179, 20.835], [-7.33, 5.605, 20.817], [-10.101, 4.13, 20.825], [-10.102, 1.181, 20.829], [-11.034, 2.656, 20.824], [-11.032, 5.605, 20.831], [-13.809, 4.13, 20.824], [-16.582, 2.653, 20.827], [-13.811, 1.18, 20.824], [-16.579, 5.606, 20.831], [-2.724, 4.13, 20.829], [-5.491, 2.654, 20.824], [-2.725, 1.181, 20.829], [-5.495, 5.606, 20.829], [-8.265, 4.131, 20.829], [-8.264, 1.182, 20.826], [-11.963, 4.131, 22.486], [-11.969, 1.178, 22.475], [-14.725, 5.604, 22.494], [-0.878, 4.131, 22.506], [-14.728, 2.656, 22.478], [-0.875, 1.179, 22.512], [-3.636, 5.604, 22.504], [-6.417, 4.133, 22.494], [-3.641, 2.656, 22.499], [-6.42, 1.177, 22.479], [-9.182, 5.607, 22.504], [-9.174, 2.655, 22.499], [-12.882, 2.652, 24.152], [-12.878, 5.607, 24.146], [-15.649, 4.129, 24.164], [-1.796, 2.653, 24.176], [-15.648, 1.18, 24.164], [-1.798, 5.605, 24.17], [-4.557, 4.131, 24.167], [-7.319, 2.656, 24.171], [-4.556, 1.181, 24.173], [-7.32, 5.608, 24.17], [-10.104, 4.133, 24.155], [-10.106, 1.18, 24.157], [-11.035, 2.653, 24.138], [-11.038, 5.606, 24.143], [-13.812, 4.129, 24.157], [-16.578, 2.655, 24.17], [-13.812, 1.179, 24.16], [-16.579, 5.604, 24.176], [-2.724, 4.131, 24.167], [-5.488, 2.654, 24.15], [-2.725, 1.181, 24.161], [-5.483, 5.608, 24.16], [-8.252, 4.131, 24.157], [-8.252, 1.179, 24.154], [-11.942, 4.131, 25.785], [-11.954, 1.176, 25.798], [-14.73, 5.6, 25.821], [-0.881, 4.13, 25.831], [-14.728, 2.652, 25.814], [-0.874, 1.177, 25.822], [-3.646, 5.607, 25.809], [-6.391, 4.13, 25.808], [-3.638, 2.658, 25.823], [-6.39, 1.181, 25.818], [-9.162, 5.607, 25.801], [-9.177, 2.658, 25.804]]}}, {"contact_face": "(10-10)", "contact_strains_percent": [3.9, 2.7], "area_angstrom2": 98.1, "formula": "Al28As53B89In24Ta55", "electron_barrier_eV": 0.3, "hole_barrier_eV": 1.06, "interface_energy_J_per_m2": 1.66, "rough_electron_barriers_at_the_semiconductors_upper_and_lower_faces_from_the_field_in_its_middle_eV": [0.22, 0.39], "k_mesh": [4, 4, 1], "largest_force_eV_per_angstrom": 0.226, "relaxation_settled": true, "thickest_mixed_layer_angstrom": 0.1, "contact_atoms": 144, "contact_atoms_over_3.6_angstrom_from_the_semiconductors": 103, "structure_from_the_learned_potential": {"lattice_angstrom": [[8.311, 5.901, 0.0], [-8.311, 5.901, 0.0], [1.872, -2.774, 41.945]], "species": ["Ta", "Ta", "Ta", "Ta", "Ta", "Ta", "Ta", "Ta", "Ta", "B", "B", "B", "B", "B", "B", "B", "B", "B", "B", "B", "B", "B", "B", "B", "B", "B", "Ta", "Ta", "Ta", "Ta", "Ta", "Ta", "Ta", "Ta", "Ta", "As", "As", "As", "Al", "Al", "Al", "As", "As", "Al", "As", "As", "As", "In", "As", "In", "In", "In", "Al", "As", "Al", "Al", "Al", "As", "As", "As", "As", "As", "As", "As", "In", "In", "In", "In", "Al", "As", "Al", "As", "Al", "As", "Al", "As", "As", "As", "As", "As", "In", "In", "In", "In", "Al", "As", "Al", "As", "Al", "As", "Al", "As", "As", "As", "As", "As", "In", "In", "In", "In", "Al", "As", "Al", "As", "Al", "As", "Al", "As", "As", "As", "As", "As", "In", "In", "In", "In", "Al", "Al", "As", "Al", "Al", "As", "As", "As", "In", "In", "In", "As", "As", "In", "As", "As", "As", "Al", "Al", "Ta", "As", "Al", "Al", "As", "As", "Ta", "Ta", "Ta", "Ta", "Ta", "Ta", "Ta", "Ta", "Ta", "B", "B", "B", "B", "B", "B", "B", "B", "B", "B", "B", "B", "B", "B", "B", "B", "B", "B", "Ta", "Ta", "Ta", "Ta", "Ta", "Ta", "Ta", "Ta", "Ta", "B", "B", "B", "B", "B", "B", "B", "B", "B", "B", "B", "B", "B", "B", "B", "B", "B", "B", "Ta", "Ta", "Ta", "Ta", "Ta", "Ta", "Ta", "Ta", "Ta", "B", "B", "B", "B", "B", "B", "B", "B", "B", "B", "B", "B", "B", "B", "B", "B", "B", "B", "Ta", "Ta", "Ta", "Ta", "Ta", "Ta", "Ta", "Ta", "Ta", "B", "B", "B", "B", "B", "B", "B", "B", "B", "B", "B", "B", "B", "B", "B", "B", "B", "B"], "cartesian_positions_angstrom": [[4.523, 7.511, -15.938], [0.808, 0.961, -15.938], [3.584, 2.912, -15.939], [6.356, 4.896, -15.93], [-1.023, 3.589, -15.921], [-2.893, 6.198, -15.915], [1.723, 5.521, -15.912], [-0.079, 8.187, -15.911], [2.641, 10.114, -15.89], [6.831, 7.2, -15.035], [4.049, 5.2, -15.029], [2.23, 7.794, -15.021], [0.331, 10.496, -15.02], [1.263, 3.237, -15.035], [-2.42, 8.499, -15.028], [-3.348, 3.906, -15.025], [-5.196, 6.52, -15.025], [-0.572, 5.885, -15.022], [2.196, 1.931, -14.201], [-2.398, 2.607, -14.202], [-1.49, 7.201, -14.176], [3.118, 6.506, -14.143], [7.746, 5.868, -14.085], [4.968, 3.913, -14.077], [0.344, 4.561, -14.065], [-4.296, 5.199, -14.062], [5.456, 6.229, -13.41], [2.645, 4.178, -13.412], [-1.054, 9.469, -13.391], [-1.969, 4.909, -13.391], [-6.592, 5.598, -13.372], [3.64, 8.779, -13.377], [0.795, 6.863, -13.373], [-3.826, 7.54, -13.378], [-0.077, 2.241, -13.373], [1.321, 9.151, -12.058], [3.156, 6.401, -11.911], [-2.333, 2.558, -11.86], [0.321, 4.604, -11.806], [-4.256, 5.252, -11.794], [4.961, 4.097, -11.751], [2.212, 1.911, -11.766], [-1.605, 7.287, -11.75], [7.687, 5.709, -11.695], [-4.206, 4.698, -9.365], [-0.181, 10.717, -9.299], [0.111, 4.453, -9.334], [1.918, 9.134, -9.403], [4.297, 4.309, -9.324], [-1.871, 8.683, -9.251], [2.156, 2.821, -9.219], [-2.131, 3.085, -9.223], [4.151, 5.863, -7.336], [2.096, 7.311, -7.439], [0.098, 5.87, -7.286], [-4.155, 5.908, -7.235], [-0.084, 11.859, -7.189], [6.162, 7.276, -7.278], [-2.006, 7.13, -7.206], [-6.251, 7.17, -7.185], [-4.156, 4.554, -5.194], [0.0, 10.455, -5.194], [0.0, 4.554, -5.194], [4.156, 4.554, -5.194], [2.078, 8.852, -5.194], [-2.078, 8.852, -5.194], [-2.078, 2.951, -5.194], [2.078, 2.951, -5.194], [-4.156, 5.901, -3.117], [2.078, 7.249, -3.117], [8.311, 5.901, -3.117], [-2.078, 7.249, -3.117], [0.0, 5.901, -3.117], [6.233, 7.249, -3.117], [4.156, 5.901, -3.117], [-6.233, 7.249, -3.117], [-4.156, 4.554, -1.039], [0.0, 10.455, -1.039], [0.0, 4.554, -1.039], [4.156, 4.554, -1.039], [2.078, 8.852, -1.039], [-2.078, 8.852, -1.039], [-2.078, 2.951, -1.039], [2.078, 2.951, -1.039], [-4.156, 5.901, 1.039], [2.078, 7.249, 1.039], [8.311, 5.901, 1.039], [-2.078, 7.249, 1.039], [0.0, 5.901, 1.039], [6.233, 7.249, 1.039], [4.156, 5.901, 1.039], [-6.233, 7.249, 1.039], [-4.156, 4.554, 3.117], [0.0, 10.455, 3.117], [0.0, 4.554, 3.117], [4.156, 4.554, 3.117], [2.078, 8.852, 3.117], [-2.078, 8.852, 3.117], [-2.078, 2.951, 3.117], [2.078, 2.951, 3.117], [-4.156, 5.901, 5.194], [2.078, 7.249, 5.194], [8.311, 5.901, 5.194], [-2.078, 7.249, 5.194], [0.0, 5.901, 5.194], [6.233, 7.249, 5.194], [4.156, 5.901, 5.194], [-6.233, 7.249, 5.194], [-0.002, 4.549, 7.266], [4.146, 4.548, 7.271], [-0.001, 10.457, 7.297], [-4.157, 4.566, 7.309], [2.078, 8.875, 7.242], [-2.092, 8.866, 7.253], [-2.076, 2.962, 7.26], [2.072, 2.932, 7.269], [-0.068, 5.949, 9.287], [4.172, 5.924, 9.314], [2.074, 7.19, 9.264], [0.048, 11.76, 9.403], [-4.18, 5.9, 9.398], [6.279, 7.209, 9.326], [-2.142, 7.275, 9.36], [-6.25, 7.28, 9.402], [1.964, 3.27, 11.237], [2.112, 8.687, 11.348], [-2.168, 8.939, 11.361], [-0.16, 4.776, 11.413], [4.136, 4.724, 11.444], [-1.916, 2.793, 11.43], [0.061, 10.316, 11.471], [-4.223, 4.556, 11.518], [2.121, 1.974, 13.468], [-5.066, 5.827, 13.658], [-0.571, 5.464, 13.881], [-3.204, 3.77, 13.877], [2.251, 7.642, 13.885], [3.977, 5.034, 13.945], [0.481, 10.393, 13.944], [-1.531, 1.366, 13.96], [-2.355, 8.289, 14.004], [0.822, 0.873, 15.5], [-4.71, 8.651, 15.512], [-0.058, 8.008, 15.518], [-2.858, 6.024, 15.52], [6.374, 4.764, 15.532], [4.537, 7.354, 15.564], [1.746, 5.431, 15.566], [2.699, 9.91, 15.574], [-1.015, 3.414, 15.628], [4.063, 5.054, 16.242], [0.37, 10.321, 16.242], [-5.162, 6.357, 16.258], [-3.309, 3.739, 16.276], [-0.554, 5.734, 16.276], [1.304, 3.13, 16.298], [-2.39, 8.356, 16.351], [6.838, 7.029, 16.361], [2.224, 7.673, 16.381], [-3.313, 9.661, 17.181], [-6.084, 7.685, 17.185], [-1.466, 7.044, 17.192], [-0.551, 11.622, 17.191], [1.287, 8.988, 17.206], [3.142, 6.36, 17.21], [-4.246, 5.066, 17.202], [0.386, 4.426, 17.229], [-2.397, 2.429, 17.234], [-6.569, 5.394, 18.081], [-0.994, 9.336, 18.082], [-3.778, 7.372, 18.096], [2.707, 4.08, 18.098], [-1.928, 4.748, 18.108], [5.45, 6.024, 18.108], [0.833, 6.707, 18.114], [3.612, 8.656, 18.119], [-0.065, 2.104, 18.126], [3.143, 6.365, 18.992], [0.384, 4.414, 18.995], [-2.396, 2.438, 18.999], [1.294, 9.0, 18.988], [-1.467, 7.035, 18.982], [-4.244, 5.063, 18.977], [-0.552, 11.62, 18.981], [-3.313, 9.654, 18.978], [-6.084, 7.685, 18.973], [2.22, 7.684, 19.868], [-0.548, 5.722, 19.871], [-3.316, 3.754, 19.869], [0.374, 10.313, 19.863], [-2.389, 8.345, 19.858], [-5.168, 6.373, 19.854], [6.836, 7.028, 19.868], [4.069, 5.057, 19.87], [1.311, 3.102, 19.866], [-0.082, 8.019, 20.746], [-2.854, 6.051, 20.742], [2.684, 9.981, 20.741], [-1.932, 10.636, 20.744], [-4.696, 8.67, 20.739], [-7.47, 6.707, 20.739], [4.526, 7.35, 20.749], [1.769, 5.396, 20.752], [-1.001, 3.428, 20.75], [2.222, 7.687, 21.63], [-0.544, 5.722, 21.633], [-3.32, 3.748, 21.628], [0.374, 10.314, 21.623], [-2.392, 8.34, 21.623], [-5.164, 6.374, 21.618], [6.836, 7.03, 21.63], [4.072, 5.058, 21.632], [1.305, 3.101, 21.629], [1.298, 9.002, 22.497], [-1.469, 7.03, 22.501], [-4.241, 5.06, 22.496], [-0.549, 11.626, 22.499], [-3.317, 9.647, 22.501], [-6.088, 7.69, 22.495], [-2.4, 2.436, 22.504], [3.149, 6.373, 22.511], [0.381, 4.413, 22.508], [-1.007, 9.329, 23.374], [-3.779, 7.355, 23.372], [-6.546, 5.396, 23.369], [5.449, 6.037, 23.388], [2.698, 4.086, 23.389], [-0.084, 2.121, 23.381], [3.598, 8.662, 23.385], [0.856, 6.713, 23.389], [-1.93, 4.732, 23.381], [1.296, 9.002, 24.256], [-1.467, 7.032, 24.259], [-4.242, 5.058, 24.255], [-0.543, 11.629, 24.259], [-3.32, 9.641, 24.263], [-6.09, 7.69, 24.254], [-2.408, 2.43, 24.269], [3.154, 6.375, 24.276], [0.382, 4.416, 24.274], [0.383, 10.314, 25.131], [-2.398, 8.338, 25.141], [-5.17, 6.375, 25.128], [6.835, 7.036, 25.142], [4.078, 5.048, 25.163], [1.299, 3.103, 25.143], [-3.322, 3.74, 25.14], [2.222, 7.696, 25.158], [-0.546, 5.723, 25.142]]}, "structure_relaxed_in_r2scan": {"lattice_angstrom": [[8.311, 5.901, 0.0], [-8.311, 5.901, 0.0], [1.782, -2.627, 42.004]], "species": ["Ta", "Ta", "Ta", "Ta", "Ta", "Ta", "Ta", "Ta", "Ta", "B", "B", "B", "B", "B", "B", "B", "B", "B", "B", "B", "B", "B", "B", "B", "B", "B", "Ta", "Ta", "Ta", "Ta", "Ta", "Ta", "Ta", "Ta", "Ta", "As", "As", "As", "Al", "Al", "Al", "As", "As", "Al", "As", "As", "As", "In", "As", "In", "In", "In", "Al", "As", "Al", "Al", "Al", "As", "As", "As", "As", "As", "As", "As", "In", "In", "In", "In", "Al", "As", "Al", "As", "Al", "As", "Al", "As", "As", "As", "As", "As", "In", "In", "In", "In", "Al", "As", "Al", "As", "Al", "As", "Al", "As", "As", "As", "As", "As", "In", "In", "In", "In", "Al", "As", "Al", "As", "Al", "As", "Al", "As", "As", "As", "As", "As", "In", "In", "In", "In", "Al", "Al", "As", "Al", "Al", "As", "As", "As", "In", "In", "In", "As", "As", "In", "As", "As", "As", "Al", "Al", "Ta", "As", "Al", "Al", "As", "As", "Ta", "Ta", "Ta", "Ta", "Ta", "Ta", "Ta", "Ta", "Ta", "B", "B", "B", "B", "B", "B", "B", "B", "B", "B", "B", "B", "B", "B", "B", "B", "B", "B", "Ta", "Ta", "Ta", "Ta", "Ta", "Ta", "Ta", "Ta", "Ta", "B", "B", "B", "B", "B", "B", "B", "B", "B", "B", "B", "B", "B", "B", "B", "B", "B", "B", "Ta", "Ta", "Ta", "Ta", "Ta", "Ta", "Ta", "Ta", "Ta", "B", "B", "B", "B", "B", "B", "B", "B", "B", "B", "B", "B", "B", "B", "B", "B", "B", "B", "Ta", "Ta", "Ta", "Ta", "Ta", "Ta", "Ta", "Ta", "Ta", "B", "B", "B", "B", "B", "B", "B", "B", "B", "B", "B", "B", "B", "B", "B", "B", "B", "B"], "cartesian_positions_angstrom": [[4.586, 7.367, -16.007], [0.885, 0.792, -15.985], [3.681, 2.783, -15.997], [6.436, 4.752, -15.97], [-0.928, 3.442, -16.011], [-2.812, 6.047, -15.992], [1.819, 5.369, -16.002], [-0.026, 8.03, -15.989], [2.736, 9.987, -15.97], [6.914, 7.037, -15.083], [4.129, 5.063, -15.072], [2.297, 7.672, -15.076], [0.43, 10.326, -15.045], [1.346, 3.092, -15.09], [-2.337, 8.343, -15.076], [-3.265, 3.766, -15.099], [-5.112, 6.367, -15.073], [-0.468, 5.722, -15.112], [2.288, 1.79, -14.233], [-2.305, 2.466, -14.267], [-1.385, 7.025, -14.209], [3.194, 6.368, -14.198], [7.822, 5.714, -14.126], [5.05, 3.778, -14.125], [0.443, 4.402, -14.168], [-4.218, 5.062, -14.147], [5.518, 6.099, -13.437], [2.724, 4.046, -13.443], [-0.997, 9.31, -13.418], [-1.866, 4.717, -13.481], [-6.502, 5.481, -13.386], [3.718, 8.651, -13.451], [0.904, 6.705, -13.474], [-3.724, 7.401, -13.379], [-0.007, 2.102, -13.415], [1.383, 8.976, -12.125], [3.174, 6.289, -11.899], [-2.282, 2.441, -11.876], [0.316, 4.591, -11.831], [-4.026, 5.16, -11.792], [5.01, 4.042, -11.7], [2.245, 1.895, -11.799], [-1.997, 7.842, -11.392], [7.681, 5.637, -11.744], [-4.23, 4.618, -9.38], [-0.148, 10.784, -9.347], [0.097, 4.421, -9.346], [1.868, 9.071, -9.489], [4.114, 4.562, -9.302], [-2.063, 9.009, -9.008], [2.177, 2.815, -9.236], [-2.131, 3.04, -9.248], [4.075, 5.937, -7.284], [2.03, 7.362, -7.407], [0.07, 5.87, -7.314], [-4.15, 5.885, -7.27], [-0.064, 11.882, -7.208], [6.155, 7.268, -7.256], [-2.035, 7.16, -7.213], [-6.229, 7.173, -7.18], [-4.156, 4.554, -5.194], [0.0, 10.455, -5.194], [0.0, 4.554, -5.194], [4.156, 4.554, -5.194], [2.078, 8.852, -5.194], [-2.078, 8.852, -5.194], [-2.078, 2.951, -5.194], [2.078, 2.951, -5.194], [-4.156, 5.901, -3.117], [2.078, 7.249, -3.117], [8.311, 5.901, -3.117], [-2.078, 7.249, -3.117], [0.0, 5.901, -3.117], [6.233, 7.249, -3.117], [4.156, 5.901, -3.117], [-6.233, 7.249, -3.117], [-4.156, 4.554, -1.039], [0.0, 10.455, -1.039], [0.0, 4.554, -1.039], [4.156, 4.554, -1.039], [2.078, 8.852, -1.039], [-2.078, 8.852, -1.039], [-2.078, 2.951, -1.039], [2.078, 2.951, -1.039], [-4.156, 5.901, 1.039], [2.078, 7.249, 1.039], [8.311, 5.901, 1.039], [-2.078, 7.249, 1.039], [0.0, 5.901, 1.039], [6.233, 7.249, 1.039], [4.156, 5.901, 1.039], [-6.233, 7.249, 1.039], [-4.156, 4.554, 3.117], [0.0, 10.455, 3.117], [0.0, 4.554, 3.117], [4.156, 4.554, 3.117], [2.078, 8.852, 3.117], [-2.078, 8.852, 3.117], [-2.078, 2.951, 3.117], [2.078, 2.951, 3.117], [-4.156, 5.901, 5.194], [2.078, 7.249, 5.194], [8.311, 5.901, 5.194], [-2.078, 7.249, 5.194], [0.0, 5.901, 5.194], [6.233, 7.249, 5.194], [4.156, 5.901, 5.194], [-6.233, 7.249, 5.194], [0.005, 4.541, 7.251], [4.156, 4.548, 7.266], [0.006, 10.467, 7.299], [-4.144, 4.56, 7.286], [2.084, 8.881, 7.244], [-2.079, 8.868, 7.259], [-2.064, 2.948, 7.273], [2.082, 2.927, 7.284], [-0.048, 5.936, 9.282], [4.193, 5.924, 9.321], [2.088, 7.18, 9.234], [0.069, 11.754, 9.433], [-4.154, 5.904, 9.373], [6.3, 7.213, 9.342], [-2.116, 7.273, 9.342], [-6.227, 7.278, 9.41], [2.01, 3.242, 11.287], [2.116, 8.658, 11.345], [-2.159, 8.896, 11.39], [-0.093, 4.79, 11.415], [4.167, 4.724, 11.446], [-1.92, 2.879, 11.402], [0.06, 10.303, 11.487], [-4.206, 4.51, 11.431], [2.141, 1.885, 13.463], [-5.013, 5.759, 13.566], [-0.601, 5.41, 13.866], [-3.2, 3.742, 13.868], [2.29, 7.668, 13.906], [3.937, 5.056, 13.922], [0.471, 10.429, 13.953], [-1.592, 1.42, 13.873], [-2.374, 8.228, 13.99], [0.819, 0.858, 15.521], [-4.715, 8.664, 15.51], [-0.098, 8.015, 15.524], [-2.871, 6.017, 15.521], [6.366, 4.766, 15.53], [4.518, 7.369, 15.572], [1.703, 5.438, 15.557], [2.707, 9.914, 15.566], [-1.02, 3.41, 15.627], [4.045, 5.048, 16.271], [0.368, 10.316, 16.282], [-5.173, 6.364, 16.278], [-3.308, 3.74, 16.284], [-0.574, 5.725, 16.301], [1.291, 3.135, 16.305], [-2.392, 8.374, 16.374], [6.832, 7.015, 16.356], [2.21, 7.678, 16.384], [-3.307, 9.679, 17.196], [-6.103, 7.69, 17.185], [-1.47, 7.048, 17.21], [-0.561, 11.605, 17.206], [1.272, 8.993, 17.215], [3.119, 6.35, 17.213], [-4.251, 5.064, 17.214], [0.372, 4.431, 17.242], [-2.395, 2.43, 17.242], [-6.57, 5.374, 18.107], [-1.001, 9.329, 18.121], [-3.809, 7.375, 18.112], [2.685, 4.088, 18.112], [-1.946, 4.743, 18.112], [5.452, 6.016, 18.127], [0.813, 6.708, 18.125], [3.629, 8.655, 18.129], [-0.082, 2.098, 18.143], [3.135, 6.368, 18.995], [0.376, 4.412, 19.008], [-2.406, 2.441, 19.003], [1.289, 8.999, 18.998], [-1.476, 7.035, 18.993], [-4.254, 5.066, 18.992], [-0.557, 11.608, 18.992], [-3.323, 9.656, 18.984], [-6.094, 7.69, 18.983], [2.213, 7.686, 19.871], [-0.553, 5.726, 19.881], [-3.325, 3.756, 19.88], [0.372, 10.308, 19.875], [-2.401, 8.349, 19.867], [-5.177, 6.374, 19.868], [6.834, 7.024, 19.883], [4.059, 5.066, 19.875], [1.301, 3.104, 19.876], [-0.105, 8.016, 20.765], [-2.855, 6.047, 20.765], [2.67, 9.996, 20.764], [-1.932, 10.637, 20.761], [-4.703, 8.661, 20.754], [-7.473, 6.712, 20.758], [4.538, 7.37, 20.769], [1.758, 5.389, 20.769], [-1.032, 3.411, 20.766], [2.216, 7.688, 21.618], [-0.554, 5.718, 21.628], [-3.322, 3.752, 21.627], [0.373, 10.315, 21.62], [-2.4, 8.34, 21.618], [-5.168, 6.378, 21.618], [6.832, 7.029, 21.628], [4.064, 5.067, 21.618], [1.29, 3.1, 21.622], [1.29, 9.0, 22.512], [-1.467, 7.032, 22.514], [-4.242, 5.059, 22.513], [-0.557, 11.624, 22.514], [-3.32, 9.65, 22.51], [-6.09, 7.691, 22.506], [-2.408, 2.435, 22.52], [3.145, 6.378, 22.517], [0.378, 4.414, 22.518], [-1.002, 9.324, 23.375], [-3.784, 7.372, 23.366], [-6.543, 5.381, 23.365], [5.422, 6.019, 23.38], [2.697, 4.107, 23.379], [-0.094, 2.113, 23.374], [3.581, 8.658, 23.374], [0.85, 6.725, 23.379], [-1.934, 4.742, 23.374], [1.294, 8.999, 24.261], [-1.469, 7.033, 24.265], [-4.244, 5.057, 24.268], [-0.554, 11.622, 24.259], [-3.324, 9.647, 24.257], [-6.087, 7.685, 24.247], [-2.424, 2.431, 24.273], [3.143, 6.38, 24.277], [0.382, 4.418, 24.272], [0.386, 10.308, 25.137], [-2.399, 8.342, 25.143], [-5.17, 6.37, 25.129], [6.829, 7.03, 25.132], [4.069, 5.064, 25.161], [1.304, 3.096, 25.124], [-3.332, 3.749, 25.145], [2.224, 7.688, 25.174], [-0.554, 5.727, 25.142]]}}, {"contact_face": "(10-11)", "contact_strains_percent": [-2.3, -4.5], "area_angstrom2": 49.0, "formula": "Al13As27B48In12Ta24", "electron_barrier_eV": 0.34, "hole_barrier_eV": 1.02, "interface_energy_J_per_m2": 1.39, "rough_electron_barriers_at_the_semiconductors_upper_and_lower_faces_from_the_field_in_its_middle_eV": [0.5, 0.19], "k_mesh": [4, 4, 1], "largest_force_eV_per_angstrom": 0.095, "relaxation_settled": true, "thickest_mixed_layer_angstrom": 0.0, "contact_atoms": 72, "contact_atoms_over_3.6_angstrom_from_the_semiconductors": 48, "structure_from_the_learned_potential": {"lattice_angstrom": [[0.0, 5.901, 0.0], [-8.311, 0.0, 0.0], [1.113, 2.275, 40.132]], "species": ["B", "B", "B", "B", "Ta", "Ta", "Ta", "Ta", "B", "B", "B", "B", "B", "B", "B", "B", "Ta", "Ta", "Ta", "Ta", "B", "B", "B", "B", "Al", "As", "As", "Al", "As", "As", "In", "In", "Al", "Al", "As", "As", "As", "As", "In", "In", "Al", "As", "Al", "As", "As", "As", "In", "In", "Al", "As", "Al", "As", "As", "As", "In", "In", "Al", "As", "Al", "As", "As", "As", "In", "In", "Al", "Al", "As", "As", "In", "In", "As", "As", "Al", "As", "As", "As", "B", "B", "B", "B", "Ta", "Ta", "Ta", "Ta", "B", "B", "B", "B", "B", "B", "B", "B", "Ta", "Ta", "Ta", "Ta", "B", "B", "B", "B", "B", "B", "B", "B", "Ta", "Ta", "Ta", "Ta", "B", "B", "B", "B", "B", "B", "B", "B", "Ta", "Ta", "Ta", "Ta", "B", "B", "B", "B"], "cartesian_positions_angstrom": [[-6.854, 2.208, -16.172], [-6.86, 5.154, -16.149], [-2.697, 0.728, -16.14], [-2.699, 3.671, -16.131], [-5.044, 0.73, -15.811], [-0.888, 2.206, -15.792], [-5.048, 3.678, -15.794], [-0.898, 5.151, -15.774], [-7.412, 0.732, -15.458], [-3.253, 5.149, -15.454], [-7.42, 3.681, -15.454], [-3.257, 2.197, -15.419], [-4.37, 5.162, -14.039], [-0.186, 0.729, -14.002], [-4.34, 2.215, -13.931], [-0.161, 3.673, -13.917], [-6.688, 2.203, -13.809], [-6.688, 5.16, -13.763], [-2.544, 3.677, -13.717], [-2.567, 0.687, -13.719], [-0.698, 5.142, -13.308], [-4.904, 3.689, -13.296], [-4.88, 0.753, -13.287], [-0.66, 2.197, -13.263], [-4.198, 5.104, -11.785], [-1.826, 1.981, -11.554], [-6.152, 1.02, -11.471], [-0.156, 5.935, -11.398], [-4.16, 4.575, -9.373], [0.018, 4.591, -9.333], [-6.213, 2.925, -9.422], [-2.074, 3.084, -9.128], [-4.19, 5.904, -7.263], [-8.273, 5.897, -7.243], [-6.236, 1.374, -7.304], [-2.073, 1.29, -7.271], [-4.156, 4.554, -5.194], [0.0, 4.554, -5.194], [-6.233, 2.951, -5.194], [-2.078, 2.951, -5.194], [-4.156, 0.0, -3.117], [-6.233, 1.348, -3.117], [0.0, 0.0, -3.117], [-2.078, 1.348, -3.117], [-4.156, 4.554, -1.039], [0.0, 4.554, -1.039], [-6.233, 2.951, -1.039], [-2.078, 2.951, -1.039], [-4.156, 0.0, 1.039], [-6.233, 1.348, 1.039], [0.0, 0.0, 1.039], [-2.078, 1.348, 1.039], [-4.156, 4.554, 3.117], [0.0, 4.554, 3.117], [-6.233, 2.951, 3.117], [-2.078, 2.951, 3.117], [-4.156, 0.0, 5.194], [-6.233, 1.348, 5.194], [0.0, 0.0, 5.194], [-2.078, 1.348, 5.194], [-4.134, 4.535, 7.243], [-0.027, 4.568, 7.297], [-6.248, 2.985, 7.251], [-2.072, 2.908, 7.296], [-4.2, 5.836, 9.334], [-8.288, 5.924, 9.382], [-6.228, 1.335, 9.303], [-2.098, 1.308, 9.424], [-2.2, 3.299, 11.117], [-6.113, 2.968, 11.317], [-8.209, 4.535, 11.421], [-4.273, 4.769, 11.508], [-8.094, 5.533, 13.688], [-2.302, 6.061, 13.744], [-6.333, 1.448, 13.744], [-2.224, 2.901, 13.85], [-3.433, 2.977, 15.449], [-3.386, 5.955, 15.48], [-7.552, 1.544, 15.484], [-7.499, 4.48, 15.525], [-1.518, 4.481, 15.93], [-5.694, 5.943, 15.968], [-5.711, 2.983, 15.984], [-1.518, 1.525, 16.007], [-3.917, 4.467, 16.094], [-3.905, 1.516, 16.172], [-8.047, 3.011, 16.182], [-8.031, 5.964, 16.224], [-4.966, 1.521, 17.643], [-4.958, 4.472, 17.642], [-0.807, 3.007, 17.666], [-0.809, 5.952, 17.674], [-3.17, 3.003, 17.984], [-3.167, 5.944, 17.989], [-7.323, 4.48, 18.004], [-7.332, 1.529, 18.01], [-5.522, 3.0, 18.354], [-5.522, 5.948, 18.353], [-1.366, 4.476, 18.362], [-1.368, 1.529, 18.38], [-6.628, 5.952, 19.759], [-6.628, 3.003, 19.76], [-2.476, 1.526, 19.758], [-2.472, 4.475, 19.758], [-0.662, 3.004, 20.126], [-0.663, 5.951, 20.126], [-4.822, 4.477, 20.104], [-4.821, 1.526, 20.106], [-7.168, 1.526, 20.47], [-7.166, 4.477, 20.474], [-3.011, 3.001, 20.466], [-3.011, 5.951, 20.466], [-8.252, 1.527, 21.881], [-8.25, 4.478, 21.883], [-4.094, 3.001, 21.867], [-4.094, 5.954, 21.865], [-2.283, 4.478, 22.229], [-2.282, 1.525, 22.227], [-6.442, 5.955, 22.22], [-6.44, 3.001, 22.222], [-0.476, 3.002, 22.595], [-0.478, 5.953, 22.594], [-4.633, 4.48, 22.57], [-4.634, 1.525, 22.58]]}, "structure_relaxed_in_r2scan": {"lattice_angstrom": [[0.0, 5.901, 0.0], [-8.311, 0.0, 0.0], [1.135, 2.268, 40.202]], "species": ["B", "B", "B", "B", "Ta", "Ta", "Ta", "Ta", "B", "B", "B", "B", "B", "B", "B", "B", "Ta", "Ta", "Ta", "Ta", "B", "B", "B", "B", "Al", "As", "As", "Al", "As", "As", "In", "In", "Al", "Al", "As", "As", "As", "As", "In", "In", "Al", "As", "Al", "As", "As", "As", "In", "In", "Al", "As", "Al", "As", "As", "As", "In", "In", "Al", "As", "Al", "As", "As", "As", "In", "In", "Al", "Al", "As", "As", "In", "In", "As", "As", "Al", "As", "As", "As", "B", "B", "B", "B", "Ta", "Ta", "Ta", "Ta", "B", "B", "B", "B", "B", "B", "B", "B", "Ta", "Ta", "Ta", "Ta", "B", "B", "B", "B", "B", "B", "B", "B", "Ta", "Ta", "Ta", "Ta", "B", "B", "B", "B", "B", "B", "B", "B", "Ta", "Ta", "Ta", "Ta", "B", "B", "B", "B"], "cartesian_positions_angstrom": [[-6.857, 2.209, -16.202], [-6.867, 5.156, -16.184], [-2.707, 0.732, -16.189], [-2.695, 3.677, -16.167], [-5.044, 0.735, -15.882], [-0.897, 2.214, -15.854], [-5.054, 3.684, -15.846], [-0.913, 5.158, -15.824], [-7.415, 0.739, -15.477], [-3.251, 5.153, -15.478], [-7.42, 3.684, -15.467], [-3.26, 2.21, -15.439], [-4.382, 5.166, -14.091], [-0.208, 0.736, -14.05], [-4.355, 2.225, -13.969], [-0.179, 3.67, -13.946], [-6.703, 2.187, -13.828], [-6.702, 5.16, -13.819], [-2.562, 3.677, -13.72], [-2.591, 0.71, -13.771], [-0.706, 5.153, -13.318], [-4.928, 3.699, -13.336], [-4.916, 0.753, -13.382], [-0.674, 2.2, -13.297], [-4.214, 5.178, -11.787], [-1.812, 1.93, -11.56], [-6.146, 1.084, -11.422], [-0.101, 5.94, -11.4], [-4.163, 4.554, -9.368], [0.023, 4.585, -9.319], [-6.224, 2.91, -9.414], [-2.069, 3.067, -9.17], [-4.182, 5.903, -7.278], [-8.278, 5.903, -7.25], [-6.23, 1.371, -7.277], [-2.076, 1.307, -7.266], [-4.156, 4.554, -5.194], [0.0, 4.554, -5.194], [-6.233, 2.951, -5.194], [-2.078, 2.951, -5.194], [-4.156, 0.0, -3.117], [-6.233, 1.348, -3.117], [0.0, 0.0, -3.117], [-2.078, 1.348, -3.117], [-4.156, 4.554, -1.039], [0.0, 4.554, -1.039], [-6.233, 2.951, -1.039], [-2.078, 2.951, -1.039], [-4.156, 0.0, 1.039], [-6.233, 1.348, 1.039], [0.0, 0.0, 1.039], [-2.078, 1.348, 1.039], [-4.156, 4.554, 3.117], [0.0, 4.554, 3.117], [-6.233, 2.951, 3.117], [-2.078, 2.951, 3.117], [-4.156, 0.0, 5.194], [-6.233, 1.348, 5.194], [0.0, 0.0, 5.194], [-2.078, 1.348, 5.194], [-4.139, 4.535, 7.236], [-0.029, 4.563, 7.283], [-6.247, 2.986, 7.256], [-2.077, 2.909, 7.301], [-4.213, 5.827, 9.337], [-8.282, 5.927, 9.364], [-6.227, 1.347, 9.297], [-2.105, 1.304, 9.41], [-2.188, 3.287, 11.114], [-6.154, 2.952, 11.346], [-8.221, 4.558, 11.413], [-4.282, 4.736, 11.502], [-8.103, 5.588, 13.718], [-2.334, 6.093, 13.726], [-6.327, 1.451, 13.709], [-2.203, 2.861, 13.848], [-3.438, 2.98, 15.43], [-3.38, 5.952, 15.484], [-7.556, 1.542, 15.457], [-7.496, 4.479, 15.52], [-1.513, 4.475, 15.92], [-5.692, 5.944, 15.957], [-5.708, 2.97, 15.969], [-1.509, 1.528, 16.023], [-3.916, 4.466, 16.106], [-3.899, 1.52, 16.19], [-8.038, 3.003, 16.175], [-8.031, 5.973, 16.231], [-4.971, 1.523, 17.621], [-4.952, 4.47, 17.623], [-0.813, 3.005, 17.638], [-0.813, 5.952, 17.65], [-3.171, 3.004, 18.035], [-3.166, 5.946, 18.05], [-7.326, 4.48, 17.998], [-7.332, 1.524, 18.036], [-5.525, 2.997, 18.347], [-5.518, 5.946, 18.352], [-1.371, 4.476, 18.363], [-1.36, 1.526, 18.391], [-6.615, 5.947, 19.757], [-6.612, 3.004, 19.758], [-2.46, 1.527, 19.755], [-2.458, 4.472, 19.764], [-0.654, 3.003, 20.141], [-0.647, 5.946, 20.139], [-4.813, 4.473, 20.156], [-4.822, 1.527, 20.116], [-7.159, 1.525, 20.481], [-7.151, 4.473, 20.503], [-2.997, 3.001, 20.492], [-3.002, 5.95, 20.488], [-8.244, 1.524, 21.884], [-8.243, 4.478, 21.899], [-4.09, 2.999, 21.88], [-4.095, 5.952, 21.872], [-2.283, 4.48, 22.239], [-2.276, 1.519, 22.227], [-6.446, 5.955, 22.235], [-6.435, 2.998, 22.263], [-0.474, 2.999, 22.625], [-0.474, 5.954, 22.62], [-4.632, 4.481, 22.605], [-4.636, 1.524, 22.606]]}}], "notes_on_the_results": {"notes": ["in cell 3 the two interfaces together are rich in the semiconductor's anions, as the search could choose among a face's endings and add atoms; a real contact with fewer to draw on could have another barrier", "the search could add or remove atoms at the chemical potentials given, as if from a reservoir, and the interface energy includes what that gained; had the two crystals been their only source, with pure elements left over or the alloy's proportions shifted, the same cells would give 2.15 J/m², or less if those elements reacted in turn"]}, "run_times": ["structure search with the learned potential PET-MAD, 6 runs (124 to 272 atoms): 569 to 1,618 s each on 16 vCPUs (AMD EPYC, Intel Xeon).", "r²SCAN relaxation in our DFT code, 2 runs (249 to 272 atoms): 401 to 640 s each on 60 vCPUs (AMD EPYC).", "r²SCAN single point in our DFT code (272 atoms): 812 s on 60 vCPUs (Intel Xeon).", "r²SCAN single point in our DFT code (249 atoms): 344 s on 60 vCPUs (AMD EPYC).", "r²SCAN relaxation in our DFT code (124 atoms): 114 s on 16 vCPUs (AMD EPYC).", "r²SCAN single point in our DFT code (124 atoms): 114 s on 16 vCPUs (AMD EPYC)."]}